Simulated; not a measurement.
{"property": "how strain changes a hop's barrier", "host": "β-Ga2O3", "formula": "Ga2O3", "defect": "an interstitial Be", "symbol": "Be_i", "method": "Plane-wave PAW DFT, in a supercell of 170 sites with one k-point away from Γ, Gaussian smearing of 0.01 eV and no symmetry, at 0 K and without vibrations, dispersion or spin–orbit coupling. The starts are the lowest form and the highest saddle of the lowest path for long-range travel that a search with elastic bands had found in r²SCAN, without strain and with an older build. r²SCAN relaxed the atoms to 0.005 eV/Å without strain, and to 0.01 at each strain of the series. The saddle, to twice those forces, came from a minimum-mode search that tested its curvature and order once but not its ends, and was mostly followed by relaxations across that mode and our own Newton steps along it. HSE06 and PBEsol each moved the atoms again, without strain. Each method has its own lattice and elastic constants, and its cutoff's middle is 570 eV in r²SCAN, 510 eV in HSE06 and 510 eV in PBEsol. Each relaxed cell was searched for lower electronic states. A strained one starts from the unstrained structure and magnetic order, so another form may come lower under strain. Dipoles come from the stress less the perfect supercell's, averaged over the defect's own symmetry. Charged formation energies have Kumagai and Oba's correction, with r²SCAN's static permittivity and its slope in the strain. Their dipoles take the band edge's own slope, in place of the program's estimated offset. A barrier is a plain difference of energies.", "known_error": "This kind missed its check against measurements. The main methods missed five measured migration volumes, all small, by 93% of their mean size on average. Only one was in a host with a gap, germanium, where r²SCAN has the right sign but over twice the size. No saddle's anisotropy was checked. A migration volume can depend on the supercell's size, mostly in oxides and Ge. In r²SCAN a larger supercell changed 13 of 77 migration volumes by over 10% and 0.5 Å³, with a median of 19% among those. Ten of them were among the 32 in oxides, and two among the five in Ge.", "definitions": "Strain and stress are positive in tension. The conventional cell's a lies along x and its b in the plane of x and y, and tensors are listed as xx, yy, zz, yz, xz and xy. The elastic dipole is minus the formation energy's slope in the strain, with the atoms' chemical potentials fixed. The relaxation volume is that energy's slope in the pressure, where 1 Å³ is 6.24 meV/GPa. It's the crystal's change of volume at a fixed number of sites. An atom's listed neighbours are only its nearest, and may leave out bonds that are over about a tenth longer. A charged defect's values depend on where its electrons go, and have the Fermi level tied to the valence band's top unless they name the conduction band. Where a strain splits either edge, dipoles and slopes take its mean. The barrier is the saddle's energy over the lowest form's, which needn't lie beside it, and leaves out the defect's formation. The migration dipole is the saddle's less the mean over the lowest form's orientations, and a positive migration volume means that pressure raises the barrier. Under biaxial strain the crystal is a film on the named plane with a free face, and under uniaxial stress a bar along the named direction with free sides, both by linear elasticity.", "notes": ["This charge needn't be the stable one at a given Fermi level.", "Without strain, one such path runs only along one line, or any equivalent one, and the search found none as low that spreads further."], "host_crystal": {"space_group": "C2/m", "a_b_c_Å": {"r²SCAN": [12.256, 3.04, 5.809], "HSE06": [12.279, 3.042, 5.808], "PBEsol": [12.279, 3.047, 5.81]}, "β_in_r²SCAN_degrees": 103.8, "volume_per_atom_Å3": {"r²SCAN": 10.51, "HSE06": 10.53, "PBEsol": 10.56}, "bulk_modulus_GPa": {"r²SCAN": 181, "HSE06": 181, "PBEsol": 168}, "elastic_constants_in_r²SCAN_GPa": {"C11": 243, "C12": 126, "C13": 138, "C15": -20, "C22": 355, "C23": 84, "C25": 13, "C33": 355, "C35": 9, "C44": 55, "C46": 19, "C55": 74, "C66": 99}, "band_gap_eV": {"r²SCAN": 3.02, "HSE06": 4.19, "PBEsol": 2.23}, "gap_under_pressure_meV_per_GPa": {"r²SCAN": 45.0, "HSE06": 46.3, "PBEsol": 45.6}}, "lowest_form": {"charge": 2, "net_spin_μB": 0, "structure_in_r²SCAN": {"point_group_within_0.1_Å": "m", "in_words": "One Be lies between the sites, with 4 O at 1.60 to 1.76 Å and 2 Ga at 2.26 to 2.32 Å. The host's other largest moves are Ga by 0.42 Å and Ga by 0.38 Å.", "nearest_atoms_Å": ["Be 0.00 0.00 0.00", "O -1.28 0.00 0.96", "O 0.99 1.32 -0.01", "O 0.99 -1.31 -0.01", "O -0.54 -0.01 -1.68", "Ga 1.73 -0.01 -1.46", "Ga -2.20 -0.01 -0.74"]}, "Bader_charges_and_volumes_in_r²SCAN": "Be +1.75 e and 1.4 Å³; the perfect host's Ga +1.99 e and 7.7 Å³; the perfect host's O -1.33 e and 12.4 Å³", "elastic_dipole_eV": {"r²SCAN": [7.5, 2.8, 0.5, 0.0, 4.0, 0.0], "HSE06": [7.5, 3.0, 0.3, 0.0, 4.2, 0.0], "PBEsol": [6.9, 2.3, 0.4, 0.0, 3.7, 0.0]}, "relaxation_volume_Å3": {"r²SCAN": 3.9, "HSE06": 3.8, "PBEsol": 3.9}, "relaxation_volume_with_the_Fermi_level_at_the_conduction_band_Å3": {"r²SCAN": 18.3, "HSE06": 18.7, "PBEsol": 18.5}}, "saddle": {"charge": 2, "net_spin_μB": 0, "structure_in_r²SCAN": {"point_group_within_0.1_Å": "1", "in_words": "One Be lies between the sites, with 3 O at 1.52 to 1.75 Å. The host's other largest moves are O by 0.62 Å, Ga by 0.36 Å and O by 0.36 Å.", "nearest_atoms_Å": ["Be 0.00 0.00 0.00", "O 1.47 0.42 -0.05", "O -0.94 -0.98 0.88", "O -0.18 -0.69 -1.60", "O -0.86 1.67 0.83", "Ga -1.84 -1.14 -0.81"]}, "Bader_charges_and_volumes_in_r²SCAN": "Be +1.75 e and 1.5 Å³", "elastic_dipole_eV": {"r²SCAN": [8.5, 8.2, 0.2, 0.7, 5.7, 1.3], "HSE06": [8.3, 8.4, 0.4, 1.0, 6.1, 1.3], "PBEsol": [7.9, 7.4, 0.2, 0.6, 5.3, 1.3]}, "relaxation_volume_Å3": {"r²SCAN": 5.7, "HSE06": 5.6, "PBEsol": 5.7}, "relaxation_volume_with_the_Fermi_level_at_the_conduction_band_Å3": {"r²SCAN": 20.1, "HSE06": 20.4, "PBEsol": 20.3}}, "hop": {"largest_moves_between_its_ends": "Be by (-0.3, 1.5, 1.1) Å", "barrier_eV": {"r²SCAN": 0.87, "HSE06": 0.86, "PBEsol": 0.82}, "migration_dipole_eV": {"r²SCAN": [1.0, 5.4, -0.2, 0.7, 1.8, 1.3], "HSE06": [0.9, 5.5, 0.1, 1.0, 1.9, 1.3], "PBEsol": [0.9, 5.2, -0.2, 0.6, 1.6, 1.3]}, "migration_volume_Å3": {"r²SCAN": 1.8, "HSE06": 1.8, "PBEsol": 1.8}, "slopes_of_the_barrier": {"meV_per_%_of_biaxial_strain": {"(0 0 1)": {"r²SCAN": -68, "HSE06": -66, "PBEsol": -65}}, "meV_per_%_of_strain_under_uniaxial_stress": {"[1 0 0]": {"r²SCAN": -1, "HSE06": 1, "PBEsol": -1}}}, "classical_rates_with_an_assumed_prefactor_of_1e13_per_s": {"at_400_°C": {"log10_of_hops_per_s": {"r²SCAN": 6.5, "HSE06": 6.6, "PBEsol": 6.9}, "factor_at_1_GPa_of_pressure": {"r²SCAN": 0.83, "HSE06": 0.82, "PBEsol": 0.82}, "range_of_the_methods_in_decades": 0.4}, "at_1000_°C": {"log10_of_hops_per_s": {"r²SCAN": 9.5, "HSE06": 9.6, "PBEsol": 9.8}, "factor_at_1_GPa_of_pressure": {"r²SCAN": 0.9, "HSE06": 0.9, "PBEsol": 0.9}, "range_of_the_methods_in_decades": 0.2}}}, "agreement_of_the_methods": "Each of the defect's volumes and slopes has 3 methods. Of the 6 that aren't close to zero, they agree on every sign, and their range is a median 2% of the largest size.", "series_in_r²SCAN": {"hydrostatic_pressure": {"volume_change_%": [-1.5, 0.0, 1.5], "pressure_GPa": [2.8, 0.0, -2.63], "lowest_form": {"mean_distance_from_Be_to_its_4_nearest_O_Å": [1.658, 1.665, 1.671]}, "saddle": {"mean_distance_from_Be_to_its_2_nearest_O_Å": [1.565, 1.572, 1.579]}, "barrier_eV": [0.903, 0.873, 0.843]}, "biaxial_strain_on_(0 0 1)": {"strain_%": [-2.0, -1.0, 0.0, 1.0, 2.0], "stress_GPa": [-6.97, -3.54, 0.0, 3.55, 7.05], "volume_change_per_unit_strain": 1.37, "lowest_form": {"mean_distance_from_Be_to_its_4_nearest_O_Å": [1.655, 1.66, 1.665, 1.669, 1.674]}, "saddle": {"mean_distance_from_Be_to_its_2_nearest_O_Å": [1.554, 1.563, 1.572, 1.581, 1.589]}, "barrier_eV": [1.03, 0.946, 0.873, 0.809, 0.751]}, "uniaxial_stress_along_[1 0 0]": {"strain_%": [-1.0, 0.0, 1.0], "stress_GPa": [-1.54, 0.0, 1.56], "volume_change_per_unit_strain": 0.38, "lowest_form": {"mean_distance_from_Be_to_its_4_nearest_O_Å": [1.664, 1.665, 1.666]}, "saddle": {"mean_distance_from_Be_to_its_2_nearest_O_Å": [1.568, 1.572, 1.577]}, "barrier_eV": [0.876, 0.873, 0.874]}}, "run_times": ["r²SCAN relaxation and search for lower states of the perfect supercell, in the DFT code (170 atoms): 139 s on 8 vCPUs (AMD EPYC).", "r²SCAN relaxation and search for lower states, in the DFT code (171 atoms): 204 s on 8 vCPUs (AMD EPYC).", "r²SCAN relaxations and searches for lower states under strain of the perfect supercell, in the DFT code, 3 runs (170 atoms): 254 to 506 s each on 8 vCPUs (AMD EPYC).", "r²SCAN relaxations and searches for lower states under strain, in the DFT code (171 atoms): 1,345 s on 8 vCPUs (AMD EPYC).", "r²SCAN saddle search and search for lower states, in the DFT code (171 atoms): 873 s on 8 vCPUs (AMD EPYC).", "r²SCAN saddle searches and searches for lower states under strain, in the DFT code (171 atoms): 1,371 s on 8 vCPUs (AMD EPYC).", "HSE06 relaxation and search for lower states of the perfect supercell, in the DFT code (170 atoms): 29 s on one H200.", "HSE06 relaxation and search for lower states, in the DFT code (171 atoms): 32 s on one H200.", "HSE06 saddle search and search for lower states, in the DFT code (171 atoms): 30 s on one H200.", "PBEsol relaxation and search for lower states of the perfect supercell, in the DFT code (170 atoms): 99 s on 8 vCPUs (AMD EPYC).", "PBEsol relaxation and search for lower states, in the DFT code (171 atoms): 169 s on 8 vCPUs (Intel Xeon).", "PBEsol saddle search and search for lower states, in the DFT code (171 atoms): 139 s on 8 vCPUs (AMD EPYC)."]}